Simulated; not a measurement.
{"formula": "Cu3SbS4", "space_group": "Pmn2_1", "property": "Seebeck coefficient against doping and temperature", "of": {"carriers": "holes"}, "method": {"name": "Boltzmann equation at a constant relaxation time, on HSE06's bands with spin–orbit coupling, as our own script fitted them to its levels and r²SCAN's", "program": "The DFT code and BoltzTraP2 26.3.1", "known_error": "In our tests on five undoped semimetals at 300 K, it had the wrong sign in two, and missed the measured coefficients by 8 to 79 μV/K, while it gave another, Fe₂VAl, a false gap of about 1 eV. In later tests with the DFT code on ScAs and WSi₂, whose bands overlap by over 1 eV, it had the right signs, and missed their small coefficients by up to 7 μV/K. In our tests on 16 doped crystals with gaps under 1 eV in r²SCAN, it missed 66 measured coefficients by 20 μV/K in the median, and nine in ten by under 70."}, "notes": ["BoltzTraP2 interpolated the bands from 137 k-points that symmetry leaves distinct, and misses further points near the edges by about 2 meV.", "The undoped values hang on the gap, and the coefficient above all on the assumption that electrons and holes have the same relaxation time. At 300 K they hold only for a perfect crystal, since a real one's defects can outnumber so few carriers. At 300 K the coefficient can be tens of μV/K off, since the sums count no state over 18 kT from the Fermi level.", "Each mass is that of one parabolic band with as many holes and the same conductivity or Seebeck coefficient. Those are of the holes alone, and count the undoped crystal's own among them.", "The values without an axis are for grains of all orientations side by side.", "While one sign of carrier conducts, the coefficient depends on how the relaxation time changes with energy, and not on its length. The second set of values has scattering in proportion to the density of states, which in doped crystals missed measurements by more, nearly always falling short, and sometimes had the wrong sign.", "Doping only moves the Fermi level in the static crystal's bands, which is crude at 10²¹ per cm³. Phonon drag and polarons are left out, and whether the crystal can be so doped or so heated isn't calculated.", "The remaining notes are on the crystal's structure and ground state.", "A real form can lie above another if it is made at high pressure or temperature. DFT can also misrank two forms, as r²SCAN puts rutile above anatase, and hcp Co above bcc.", "r²SCAN puts Cu's and Ag's filled d levels too high, so such a compound's gap is typically 0.6 to 1.1 eV too narrow, and can close."], "caution": "Some of these results are doubtful; see the notes after them.", "structure": {"cell": {"a": 7.551, "b": 6.544, "c": 6.266}, "sites": [["Cu", "2a", 0, 0.1664, 0], ["Cu", "4b", 0.2514, 0.3316, 0.499], ["Sb", "2a", 0, 0.8333, 0.5026], ["S", "2a", 0, 0.1802, 0.6356], ["S", "2a", 0, 0.8324, 0.1145], ["S", "4b", 0.2388, 0.3428, 0.1352]], "relaxed_in": "r²SCAN", "starting_structure": "a calculated one from the Materials Project"}, "values": {"net_doping_per_cm3": [1e+18, 1e+19, 1e+20, 1e+21], "seebeck_coefficient_microvolt_per_K": {"300 K": [539, 343, 164, 55], "600 K": [399, 441, 253, 103], "900 K": [-98, 317, 308, 139]}, "seebeck_coefficient_with_scattering_by_density_of_states_microvolt_per_K": {"300 K": [466, 274, 114, 21], "600 K": [-413, 292, 188, 56], "900 K": [-290, -284, 186, 85]}, "seebeck_coefficient_by_axis_microvolt_per_K": {"a": {"300 K": [533, 338, 161, 55], "600 K": [408, 436, 248, 99], "900 K": [-149, 290, 300, 131]}, "b": {"300 K": [549, 353, 168, 46], "600 K": [401, 439, 248, 93], "900 K": [-60, 327, 300, 130]}, "c": {"300 K": [536, 340, 163, 63], "600 K": [387, 450, 264, 116], "900 K": [-72, 336, 324, 153]}}, "conductivity_over_relaxation_time_1e18_per_ohm_m_s": {"300 K": [0.03, 0.3, 2.9, 25], "600 K": [0.036, 0.28, 2.7, 25], "900 K": [0.28, 0.34, 2.6, 24]}, "conductivity_over_relaxation_time_by_axis_1e18_per_ohm_m_s": {"a": {"300 K": [0.034, 0.34, 3.2, 26], "600 K": [0.039, 0.3, 3.0, 26], "900 K": [0.31, 0.37, 2.7, 24]}, "b": {"300 K": [0.027, 0.27, 2.8, 23], "600 K": [0.034, 0.26, 2.6, 22], "900 K": [0.24, 0.31, 2.4, 21]}, "c": {"300 K": [0.028, 0.28, 2.6, 27], "600 K": [0.035, 0.27, 2.6, 27], "900 K": [0.28, 0.35, 2.7, 27]}}, "undoped_seebeck_coefficient_microvolt_per_K": {"300 K": -599, "600 K": -293, "900 K": -154}, "undoped_seebeck_coefficient_with_scattering_by_density_of_states_microvolt_per_K": {"300 K": -811, "600 K": -407, "900 K": -279}, "undoped_seebeck_coefficient_by_axis_microvolt_per_K": {"a": {"300 K": -562, "600 K": -290, "900 K": -206}, "b": {"300 K": -609, "600 K": -283, "900 K": -116}, "c": {"300 K": -627, "600 K": -304, "900 K": -129}}, "undoped_conductivity_over_relaxation_time_1e18_per_ohm_m_s": {"300 K": 0.00013, "600 K": 0.038, "900 K": 0.3}, "undoped_conductivity_over_relaxation_time_by_axis_1e18_per_ohm_m_s": {"a": {"300 K": 0.00013, "600 K": 0.039, "900 K": 0.34}, "b": {"300 K": 0.00012, "600 K": 0.036, "900 K": 0.26}, "c": {"300 K": 0.00013, "600 K": 0.04, "900 K": 0.3}}, "undoped_carriers_of_each_sign_per_cm3": {"300 K": 550000000000000.0, "600 K": 2.1e+17, "900 K": 2.8e+18}, "fermi_level_below_the_valence_band_top_eV": {"300 K": [-0.09, -0.03, 0.05, 0.22], "600 K": [-0.25, -0.13, 0.0, 0.21], "900 K": [-0.33, -0.24, -0.06, 0.18]}, "conductivity_mass_in_electron_masses": {"300 K": [0.95, 0.95, 0.98, 1.1], "600 K": [1.0, 1.0, 1.0, 1.1], "900 K": [1.1, 1.1, 1.1, 1.2]}, "seebeck_mass_in_electron_masses": {"300 K": [1.4, 1.4, 1.5, 1.9], "600 K": [1.6, 1.6, 1.6, 1.9], "900 K": [1.7, 1.7, 1.7, 1.8]}, "highest_power_factor_over_relaxation_time_1e10_W_per_m_K2_s": {"300 K": 8.1, "600 K": 26, "900 K": 46}, "doping_at_that_power_factor_per_cm3": {"300 K": 2e+20, "600 K": 1e+21, "900 K": 1e+21}, "seebeck_coefficient_at_that_power_factor_microvolt_per_K": {"300 K": 125, "600 K": 103, "900 K": 139}, "gap_of_these_bands_eV": 0.49}, "ground_state": {"method": "r²SCAN", "program": "dft", "energy_above_hull_meV_per_atom": 21, "magnetic_order": "none"}, "notes_on_the_results": {"notes": ["The bands are r²SCAN's, corrected by a fit to HSE06's own levels at 50 k-points. Near the edges the fit misses a point that is left out of it by about 18 meV, on average.", "The bands have a gap of 0.49 eV, against a gap of 0.02 eV in r²SCAN with spin–orbit coupling.", "Within 0.3 eV of their top, the valence bands have maxima at Γ (one valley), at a point near k = (0, 0, 0.05) (2 valleys, 0.01 eV lower) and at Γ (one valley, 0.10 eV lower). Here k is in the reciprocal axes of the conventional cell. Near the valence band's top the fit misses one of HSE06's own levels by 49 meV, so a valley there may be only the fit's, and the holes' masses and coefficients may be well off. Valleys with a barrier of under 15 meV between them count as one.", "If the real crystal has a gap, even HSE06 may leave it too narrow or closed, since the structure was relaxed without one, which can move the bonds that set it.", "The undoped crystal's own electrons and holes change the coefficient by 10 μV/K or more up to 10¹⁸ per cm³ at 600 K and up to 10¹⁹ at 900 K, and the second set's often at heavier doping and lower temperature too. Those values, of which some even have their sign reversed, hang on the gap, and on giving electrons and holes the same relaxation time.", "The highest power factor is sought among the dopings of 10¹⁷ to 10²¹ per cm³ that give the coefficient the carriers' own sign, and leave the Fermi level within 0.5 eV of the gap. At 600 and 900 K it is still rising at one of those limits.", "The remaining notes are on the crystal's structure and ground state.", "Another structure of this formula, a measured one (COD 9011133) in space group I-42m, lies 7 meV per atom below the crystal."]}, "run_times": {"this_property": ["r²SCAN+SOC single point with band energies, 9 runs (16 atoms, 200 k-points): from 47 s (bands at 4 k-points) to 1.7 min (bands at 60 k-points) on 16 vCPUs (AMD EPYC), summing to 12 min.", "Gaussian-process model of a hybrid's correction to the bands, 4 runs: 2 s each on 4 vCPUs (Intel Xeon), summing to 8 s.", "HSE06+SOC single point with band energies, 7 runs (16 atoms, 3×3×3 k-mesh, bands at 6 k-points, light settings): 2.6 to 6.4 min each on 32 vCPUs (AMD EPYC), summing to 26 min.", "BoltzTraP2, band interpolation and Boltzmann transport (16 atoms, 16 bands, 137 irreducible k-points): 8 s on 4 vCPUs (Intel Xeon).", "BoltzTraP2, band interpolation and search for valleys (16 atoms, 16 bands, 137 irreducible k-points): 6 s on 4 vCPUs (Intel Xeon).", "Together these used 17 vCPU-hours."]}}